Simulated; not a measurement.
{"formula": "La3Mg2Pt3", "space_group": "P6_3/mcm", "property": "Bader charges", "method": {"name": "r²SCAN, with Bader's analysis of the density", "program": "our DFT code", "known_error": "In our tests on over 100 crystals, our DFT code's and VASP's mean charges of an element differed by 0.01 e in the median, and by about 0.3 e at most, in perchlorates, where our DFT code's match a calculation with all the electrons."}, "notes": ["A Bader charge is not an oxidation state: in a salt it's usually smaller, and in an alloy it also counts how the atoms share the space.", "Our own script averages the atoms' charges, and gives any maximum of the density on a bond between two like atoms of a non-metal or metalloid to those atoms.", "Electrons between the atoms, as in an electride, count as an atom's unless the density has a maximum there.", "The values leave out spin–orbit coupling."], "structure": {"cell": {"a": 8.589, "c": 6.029}, "sites": [["La", "6g", 0.2732, 0, 0.25], ["Mg", "4d", "1/3", "2/3", 0], ["Pt", "6g", 0.6063, 0, 0.25]], "relaxed_in": "r²SCAN", "starting_structure": "a calculated one from the Alexandria database"}, "values": {"mean_charges_e": {"La": 1.28, "Mg": 1.47, "Pt": -2.22}, "mean_basin_volumes_Å3": {"La": 24.5, "Mg": 7.3, "Pt": 34.3}, "electrons_outside_the_atoms_per_formula_unit": 0.1}, "ground_state": {"method": "r²SCAN", "program": "our DFT code", "energy_above_hull_meV_per_atom": 61, "magnetic_order": "none"}, "notes_on_the_results": {"notes": ["The density has maxima away from the nuclei, whose 0.10 electrons per formula unit belong to no atom."]}, "run_times": {"this_property": ["Our DFT code, r²SCAN single point with Bader charges (16 atoms, 288 k-points): 1.7 min on 4 vCPUs (Intel Xeon)."]}}